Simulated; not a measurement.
{"property": "formation energy and charge levels of a defect in a 2D semiconductor or insulator", "host": "monolayer GaS (GaSe type)", "formula": "GaS", "defect": "Ti on a site of Ga", "symbol": "Ti_Ga", "series": ["Atoms on a site of Ga, in monolayer GaS, with what is put in changing", "Monolayers with Ti on the site of a cation, with the host changing"], "method": "Plane-wave PAW DFT in our DFT code, on a free-standing monolayer that repeats only in its plane, with no symmetry and no vibrations. r²SCAN+rVV10 made 72 rough relaxations in a cell of 48 sites at one k-point, from different sites, remade bonds, random moves and net spins, and from the lowest neutral shapes among 120 relaxations in a learned potential. The search had no starts from the learned potential PET-MAD. In 3,051 other cases its starts gave a neutral form over 0.1 eV (4% of a typical gap) below the other first starts' in 1.0%, and such a form of another defect in 2.4%. That test covered only neutral states. r²SCAN+rVV10 relaxed the lowest few at each charge in the main cell of 144 sites at Γ, and HSE06, which has no dispersion here, relaxed the lowest few of those, and each charge's shape at the next. r²SCAN+rVV10 also tried HSE06's lowest. rev-vdW-DF2 relaxed only r²SCAN+rVV10's lowest, or failing that HSE06's. Each of these three functionals has its own lattice, which is held. Forces were brought under 0.025 eV/Å. The charges from −2 to +2 were tried. The screened hybrid is a single point on HSE06's structure. It is r²SCAN with a share of exact exchange that follows the sheet's calculated screening, from 15% at short range to 100% at long range. Spin–orbit coupling is only in the values that name it, which are single points with any moment along the normal. Each listed charge's lowest state in the main cell was tested by our DFT code's search for lower electronic states. A charged cell is corrected to a lone defect by our own form of the dielectric-slab correction (after Komsa and others, Phys. Rev. X 4, 031044), with r²SCAN+rVV10's static polarisabilities and the far atoms' potentials.", "lab_check_and_known_error": "This kind missed its lab check for levels, sites and ionisation energies, and passed it for the type of doping. The levels were measured by tunnelling in Mo and W dichalcogenides on substrates, while these sheets are free, and are themselves uncertain by 0.1 to 0.35 eV. With spin–orbit shifts added, HSE06's one-electron levels missed 21 measured depths by 0.30 eV on average (14% of the gap, against a mark of 10%), mostly by being shallower, and ordered 87% of clearly different pairs rightly. Its charge transition levels missed 12 by 0.29 eV (15%), the screened hybrid's by 0.27 (14%), and both ordered only 55% rightly. HSE06 had the measured type of doping in 24 of 26 cases, and the site, shape or spin in 10 of 14, some of them measured on thicker crystals, and two hosts' ionisation energies missed by 3% on average. Before doubtful measurements were set aside those were 25 of 29, 10 of 15 and, for three hosts, 6%. No formation energy was checked against a measurement. In r²SCAN+rVV10, and mostly in Mo and W dichalcogenides, a cell about twice as large moved formation energies and levels by 0.02 eV on average (under 1% of the mean energy or gap), though a shallow carrier's can move by 0.2. In that functional VASP repeated 49 formation energies to 0.02 eV on average (0.7% of their mean size), and 99 levels to under 0.01 eV (0.3% of the gap). In 59 cases from across this kind, a search with three times the starts found an HSE06 state that was over 0.1 eV lower (4% of a typical gap) at 10 of 195 charges, by up to 0.85 eV, though at none in a Mo or W dichalcogenide.", "definitions": "A defect counts as named while its guests stay near their sites and no other atom leaves its own by most of a bond. Other defects of the same atoms, such as swaps, weren't searched in full. Charge transition levels are thermodynamic, between the lowest shapes and spins found at each charge, and include the weakly screened energy of charging a sheet in vacuum. Of the band gaps, only the screened hybrid's and G₀W₀'s have that energy too, so a level just beyond another method's edge (a negative depth) can be inside a free sheet's gap. The screened hybrid's depths can be a few tenths of an eV too large, as its gap is mostly wider than G₀W₀'s and lacks spin–orbit coupling. A substrate or a dielectric would narrow the gap, and make donors and acceptors shallower. A carrier spreads over the cell if its mean weight on the outer half of the atoms is over 60% of that on all. A charge that is only such a carrier isn't counted, and a method that doesn't hold a charge has no value for its levels. A defect that is positive at mid-gap acts as a donor, and one that is negative as an acceptor, while a neutral one may still be a deep trap. There two charges are given where a level lies within 0.1 eV, and a neutral defect's spread carrier counts as given up. The screening length is 2π times the in-plane polarisability. One-electron levels are Kohn–Sham eigenvalues above that method's valence band, aligned by the far atoms with no charge correction. They're among the ten bands on either side of the last filled one, less those that spread over the cell. Without spin or spin–orbit coupling each holds two electrons. HSE06's solid reservoirs have r²SCAN+rVV10's cells, which are scaled to its own minimum unless they hold layers, chains or molecules. In a limit that is rich in one of the host's elements, the monolayer sets the other's, and no further compound is considered. A method in which the monolayer is unstable against its elements has no such limits. Heights count from the bent sheet, and nearest atoms are in Å from the defect's middle, with z along the normal. Moments are Hirshfeld's. A small v is a vacancy.", "notes": ["At the charge +2, r²SCAN+rVV10 didn't hold a further hole at the defect.", "At the charge -2, HSE06 didn't hold a further electron at the defect."], "host_values": {"lattice_constants_Å": {"HSE06": [3.598], "r²SCAN+rVV10": [3.577], "rev-vdW-DF2": [3.61]}, "bonds_in_HSE06_Å": {"Ga–S": [2.33], "Ga–Ga": [2.46]}, "band_gap_eV": {"HSE06": 3.24, "screened hybrid": 4.29, "r²SCAN+rVV10": 2.81, "rev-vdW-DF2": 2.43, "r²SCAN+rVV10 with spin–orbit coupling": 2.8, "G₀W₀ from r²SCAN, on HSE06's structure": 4.25}, "valence_band_from_the_vacuum_eV": {"HSE06": -6.78, "screened hybrid": -7.34, "r²SCAN+rVV10": -6.49, "rev-vdW-DF2": -6.45, "r²SCAN+rVV10 with spin–orbit coupling": -6.49}, "static_screening_length_in_r²SCAN+rVV10_Å": 32.8, "carriers_trapped_by_the_perfect_sheet": {"about": "In the same cells and methods, the sheet with no defect was searched for a pair of holes or of electrons that traps itself, from joined atoms and broken bonds, and in HSE06 for a single carrier, from a few distortions. A positive depth means that they are lower trapped than in the band, and a negative one that the state is metastable. No barrier to trapping was calculated, and none of this was checked against a measurement.", "states": [{"carriers": "two electrons", "structure_in_HSE06": "Of the host's atoms, these have drawn together: Ga–Ga from 4.36 to 2.71 Å. Of the host's atoms, these have drawn apart: Ga–S from 2.33 to 3.26 Å and Ga–S from 2.33 to 3.27 Å.", "transition": "(0/-2)", "below_the_conduction_band_eV": {"HSE06": -0.64, "screened hybrid": -0.13, "r²SCAN+rVV10": -0.77}}, {"carriers": "a hole", "structure_in_HSE06": "No bond is made or broken. The largest moment is 0.12 μB, on Ga.", "transition": "(+1/0)", "above_the_valence_band_eV": {"HSE06": -0.27, "screened hybrid": 0.25}}, {"carriers": "two holes", "structure_in_HSE06": "Of the host's atoms, these have drawn apart: Ga–Ga from 2.46 to 4.32 Å.", "transition": "(+2/0)", "above_the_valence_band_eV": {"HSE06": -0.43, "screened hybrid": 0.01, "r²SCAN+rVV10": -0.83}}]}, "formation_energy_eV_per_formula_unit": {"HSE06": -1.55, "r²SCAN+rVV10": -1.46, "rev-vdW-DF2": -1.28}}, "formation_energy_when_neutral_eV": {"from hcp Ti and solid Ga (Cmce)": {"HSE06": -0.04, "r²SCAN+rVV10": 0.26, "rev-vdW-DF2": 0.37}, "on the two limits": "They are lower bounds, since a guest's own compounds with the host's elements may form first, which can raise them by several eV.", "Ga-rich, with Ti from hcp Ti": {"HSE06": -0.04, "r²SCAN+rVV10": 0.26, "rev-vdW-DF2": 0.37}, "S-rich, with Ti from hcp Ti": {"HSE06": -1.59, "r²SCAN+rVV10": -1.2, "rev-vdW-DF2": -0.91}}, "charge_with_the_Fermi_level_at_mid_gap": {"HSE06": "0", "screened hybrid": "0", "r²SCAN+rVV10": "0", "rev-vdW-DF2": "0"}, "charges_stable_within_the_gap": {"HSE06": [1, 0, -1], "screened hybrid": [1, 0, -1]}, "charge_transition_levels": [{"transition": "(+1/0)", "from_the_vacuum_eV": {"HSE06": -5.98, "screened hybrid": -6.01, "r²SCAN+rVV10": -5.73, "rev-vdW-DF2": -5.62, "r²SCAN+rVV10 with spin–orbit coupling": -5.73}, "above_the_valence_band_eV": {"HSE06": 0.79, "screened hybrid": 1.32, "r²SCAN+rVV10": 0.77, "rev-vdW-DF2": 0.82, "r²SCAN+rVV10 with spin–orbit coupling": 0.76}, "below_the_conduction_band_eV": {"HSE06": 2.44, "screened hybrid": 2.97, "r²SCAN+rVV10": 2.04, "rev-vdW-DF2": 1.6, "r²SCAN+rVV10 with spin–orbit coupling": 2.04}}, {"transition": "(0/-1)", "from_the_vacuum_eV": {"HSE06": -4.36, "screened hybrid": -4.44, "r²SCAN+rVV10": -4.29, "rev-vdW-DF2": -4.33, "r²SCAN+rVV10 with spin–orbit coupling": -4.29}, "above_the_valence_band_eV": {"HSE06": 2.42, "screened hybrid": 2.89, "r²SCAN+rVV10": 2.2, "rev-vdW-DF2": 2.12, "r²SCAN+rVV10 with spin–orbit coupling": 2.2}, "below_the_conduction_band_eV": {"HSE06": 0.82, "screened hybrid": 1.4, "r²SCAN+rVV10": 0.6, "rev-vdW-DF2": 0.31, "r²SCAN+rVV10 with spin–orbit coupling": 0.6}}], "agreement_of_the_methods": "HSE06, r²SCAN+rVV10 and rev-vdW-DF2 disagree on the sign of the formation energy from the elements, and span 0.41 eV, or 111% of the largest. HSE06, screened hybrid, r²SCAN+rVV10 and rev-vdW-DF2 agree on its charge at mid-gap. From the vacuum, the 4 functionals' (+1/0) levels span 0.39 eV, or 12% of HSE06's gap. From the vacuum, the 4 functionals' (0/-1) levels span 0.15 eV, or 5% of HSE06's gap.", "states": [{"charge": 1, "method": "HSE06", "net_spin_μB": 0, "structure": "One Ti lies 0.42 Å outwards from a site of Ga, with 3 S at 2.25 Å and 1 Ga at 2.69 Å.", "Bader_charges_e": ["Ti +1.67"], "one_electron_levels_in_the_gap_eV": {"HSE06": ["2.09 (×2): empty, 64% on Ti, 20% on S, 16% on Ga", "2.34 (×2): empty, 49% on Ti, 30% on S, 21% on Ga", "2.78: empty, 43% on Ti, 32% on S, 26% on Ga"], "r²SCAN+rVV10 with spin–orbit coupling": ["1.34 (×4): empty", "1.75 (×4): empty", "2.27 (×2): empty"]}, "charge_correction_eV": 0.79, "nearest_atoms": ["Ti 0.00 0.00 1.68", "Ga 0.00 0.00 -1.02", "S 0.00 2.18 2.26", "S 1.88 -1.09 2.26", "S -1.88 -1.09 2.26"]}, {"charge": 0, "method": "HSE06", "net_spin_μB": 1, "structure": "One Ti lies 0.41 Å outwards from a site of Ga, with 3 S at 2.32 and 2.36 (×2) Å and 1 Ga at 2.70 Å.", "largest_moments_μB": ["Ti 0.92"], "Bader_charges_e": ["Ti +1.59"], "one_electron_levels_in_the_gap_eV": {"HSE06": ["0.33: up, filled, 63% on Ti, 24% on S, 13% on Ga", "2.64: up, empty, 63% on Ti, 19% on S, 18% on Ga", "2.79: up, empty, 41% on Ti, 30% on Ga, 29% on S", "2.85: up, empty, 40% on Ti, 31% on Ga, 29% on S", "2.99 (×2): down, empty, 38% on Ti, 34% on Ga, 28% on S", "3.03: down, empty, 38% on Ga, 32% on S, 30% on Ti"], "r²SCAN+rVV10 with spin–orbit coupling": ["1.07: filled", "1.82: empty", "2.18: empty", "2.26 (×2): empty", "2.47 (×2): empty", "2.73: empty", "2.80: empty"]}, "nearest_atoms": ["Ti 0.00 0.00 1.70", "Ga -0.02 0.01 -1.00", "S 1.92 -1.11 2.37", "S -0.06 2.24 2.43", "S -1.98 -1.07 2.43", "Ga 1.77 3.16 1.25", "Ga -1.85 -3.11 1.26"]}, {"charge": -1, "method": "HSE06", "net_spin_μB": 2, "structure": "One Ti lies 0.41 Å outwards from a site of Ga, with 3 S at 2.43 Å and 1 Ga at 2.69 Å.", "largest_moments_μB": ["Ti 1.65", "Ga 0.06"], "Bader_charges_e": ["Ti +1.35"], "one_electron_levels_in_the_gap_eV": {"HSE06": ["0.01: up, filled, 63% on S, 37% on Ga", "0.09 (×2): up, filled, 64% on S, 36% on Ga", "0.24: up, filled, 45% on S, 38% on Ga, 17% on Ti", "1.53 (×2): up, filled, 75% on Ti, 15% on S, 10% on Ga", "0.01: down, filled, 63% on S, 37% on Ga", "0.09 (×2): down, filled, 64% on S, 36% on Ga", "0.45: down, filled, 44% on S, 41% on Ga, 15% on Ti"], "r²SCAN+rVV10 with spin–orbit coupling": ["0.08 (×4): filled", "0.21: filled", "0.41: filled", "1.93 (×2): filled", "2.74 (×2): empty"]}, "charge_correction_eV": 0.78, "nearest_atoms": ["Ti 0.00 0.00 1.72", "Ga 0.00 0.00 -0.97", "S 0.00 2.30 2.52", "S 1.99 -1.15 2.52", "S -1.99 -1.15 2.52", "Ga 3.59 -0.04 1.29", "Ga 1.76 3.13 1.29", "Ga -1.76 3.13 1.28", "Ga 1.83 -3.09 1.28", "Ga -1.83 -3.09 1.28", "Ga -3.59 -0.04 1.28"]}], "lowest_neutral_shapes_of_the_search": [{"method": "r²SCAN+rVV10, roughly, in the small cell", "above_the_lowest_eV": 0.0, "net_spin_μB": 1, "structure": "One Ti lies 0.40 Å outwards from a site of Ga, with 3 S at 2.31 and 2.35 (×2) Å and 1 Ga at 2.66 Å."}, {"method": "r²SCAN+rVV10, roughly, in the small cell", "above_the_lowest_eV": 1.77, "net_spin_μB": 1, "structure": "One Ga lies 1.22 Å inwards and 1.03 Å sideways from a site of Ga, with 2 S at 2.34 Å and 1 Ti at 2.42 Å. From it, that site's other neighbours are 2 S at 3.26 and 3.28 Å. One Ti lies in the sheet's middle plane, in a hollow, with 5 Ga at 2.42 and 2.87 (×4) Å and 4 S at 2.55 Å. A site of Ga is empty, and around it S–S is 3.30, 3.62 and 3.65 Å, against 3.58 Å in the perfect sheet. Those two sites are 2.44 Å apart, one above the other."}], "run_times": ["r²SCAN+rVV10 single point in our DFT code (48 atoms): 14 s on 4 vCPUs (AMD EPYC).", "r²SCAN+rVV10 rough relaxations of the search, up to eight in turn, in our DFT code, 18 runs (48 atoms): 73 to 2,150 s each on 4 vCPUs (AMD EPYC 9755).", "relaxations with a learned potential, and not DFT (48 atoms): 4 s on one shared H100.", "r²SCAN+rVV10 single point in our DFT code, 5 runs (144 atoms): 38 to 263 s each on 16 vCPUs (AMD EPYC, AMD EPYC 9755).", "r²SCAN+rVV10 relaxation in our DFT code, 7 runs (144 atoms): 172 to 491 s each on 16 vCPUs (AMD EPYC 9755).", "HSE06 single point in our DFT code (144 atoms): 14 s on one H200.", "HSE06 relaxation in our DFT code, 8 runs (144 atoms): 13 to 29 s each on one H100.", "HSE06 search for a lower electronic state in our DFT code, 3 runs (144 atoms): 43 to 67 s each on one H100.", "r²SCAN+rVV10 search for a lower electronic state in our DFT code, 3 runs (144 atoms): 561 to 663 s each on 16 vCPUs (AMD EPYC 9755).", "screened hybrid single point in our DFT code (144 atoms): 35 s on one H200.", "screened hybrid single point with a search for a lower electronic state in our DFT code, 3 runs (144 atoms): 72 to 181 s each on one H100.", "rev-vdW-DF2 single point in our DFT code (144 atoms): 43 s on 16 vCPUs (AMD EPYC).", "rev-vdW-DF2 relaxation with a search for a lower electronic state in our DFT code, 3 runs (144 atoms): 154 to 505 s each on 16 vCPUs (AMD EPYC 9755).", "r²SCAN+rVV10 spin–orbit single point in our DFT code (144 atoms): 12 s on one H200.", "r²SCAN+rVV10 spin–orbit single point with a search for a lower electronic state in our DFT code, 3 runs (144 atoms): 20 to 45 s each on one H100."]}